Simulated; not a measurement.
{"formula": "AgGaO2", "space_group": "R3m", "property": "orbital make-up of the electronic states", "method": {"name": "r²SCAN, with Löwdin's projections of the states", "program": "our DFT code", "known_error": "In our tests on 61 crystals, our DFT code and VASP agreed within 0.05 eV on a centre and 1 point on a share nine times in ten, but another choice of orbitals often changes a share by 10 to 60% of itself, and typically moves a centre by 0.1 eV, or by 0.3 for an early metal's d and 0.7 for a metal's p."}, "notes": ["Our DFT code projects the states on free atoms' orbitals, made orthogonal by Löwdin's method, and our own script averages over energy, so counts and shares are approximate.", "A shell's centre is the mean energy of the middle 80% of its filled states, over all its element's atoms, and its marks are the means around their 10% and 90% points. Its count includes its share of the bonds, so a formally empty shell has one too.", "What a shell has below the lowest energy that is counted, as in the 2s bands of N, O and F, is left out, so its count can be short.", "Energies are from the valence-band top, and states are counted down to −12 eV, or −17 for Ga 4s. A shell may have gaps between its marks, so its centre is a mean and needn't be a level. Weight in a distant band can pull a mark far out, and the centre too.", "The shares of the highest filled and the lowest empty state are means over any states that are degenerate with them. Those within 0.3 eV can differ, since a flatter band nearby can outweigh that state.", "The remaining notes are on the crystal's structure and ground state.", "r²SCAN puts Cu's and Ag's filled d levels too high, so such a compound's gap is typically 0.8 to 1.5 eV too narrow, and can close."], "caution": "Some of these results are doubtful; see the notes after them.", "structure": {"cell": {"a": 2.959, "c": 18.361}, "sites": [["Ag", "3a", 0, 0, 0], ["Ga", "3a", 0, 0, 0.162], ["O", "3a", 0, 0, 0.4366], ["O", "3a", 0, 0, 0.8821]], "relaxed_in": "r²SCAN", "starting_structure": "a calculated one from the Alexandria database"}, "values": {"filled_shells": {"Ag 4d": {"electrons_per_atom": 9.8, "centre_eV": -2.49, "lower_mark_eV": -4.0, "upper_mark_eV": -0.8}, "Ga 4s": {"electrons_per_atom": 0.5, "centre_eV": -5.91, "lower_mark_eV": -6.6, "upper_mark_eV": -3.3}, "Ga 4p": {"electrons_per_atom": 0.7, "centre_eV": -3.89, "lower_mark_eV": -5.5, "upper_mark_eV": -1.7}, "O 2p": {"electrons_per_atom": 5.0, "centre_eV": -2.86, "lower_mark_eV": -5.8, "upper_mark_eV": -0.6}}, "shares_within_0.3_eV_of_the_valence_band_top_percent": {"O 2p": 50, "Ag 4d": 46, "the rest": 4}, "shares_within_0.3_eV_of_the_conduction_band_bottom_percent": {"Ag 4d": 15, "O 2p": 11, "Ga 4s": 9, "Ga 4p": 1, "the rest": 64}, "shares_of_the_highest_filled_state_percent": {"Ag 4d": 53, "O 2p": 42, "the rest": 5}, "shares_of_the_lowest_empty_state_percent": {"Ag 4d": 16, "Ga 4s": 10, "O 2p": 4, "Ga 4p": 1, "the rest": 69}}, "ground_state": {"method": "r²SCAN", "program": "our DFT code", "energy_above_hull_meV_per_atom": 81, "magnetic_order": "none"}, "notes_on_the_results": {"notes": ["The rest of the states lies in shells that aren't named, such as most elements' outer s, or in no orbital, as between the atoms. At the conduction-band bottom it is so large that the named shells are a poor description. Most metals' empty p shells aren't projected on, so their neighbours' counts and shares take in part of that weight.", "The remaining notes are on the crystal's structure and ground state.", "The crystal lies 81 meV per atom above another structure of this formula, one from the Materials Project in space group P6_3/mmc."]}, "run_times": {"this_property": ["Our DFT code, r²SCAN single point with density of states (4 atoms, 12×12×12 k-mesh, 22×22×22 k-mesh for the density of states): 13 s on 16 vCPUs (AMD EPYC)."]}}